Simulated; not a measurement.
{"formula": "FeV2O4", "space_group": "Fd-3m", "property": "relaxed structure and ground state", "method": {"name": "BLYP", "program": "dft", "in_general": "The crystal is relaxed with density functional theory in a plane-wave PAW code, using BLYP, a GGA functional, with spin. DFT starts from a learned potential's guess (PET-MAD or PET-OMat) where that lies near the starting structure, and from the starting structure too where the guess goes far. A few collinear magnetic orders are tried wherever a moment survives, and the relaxation keeps the starting symmetry unless such an order lowers it. All this is at 0 K, for perfectly ordered crystals, without zero-point energy, spin–orbit coupling, a Hubbard U or long-range dispersion forces.", "caveats": ["The ground state's runs didn't search the filling of the open d or f shell, so a state of lower energy, perhaps with a gap, may have been missed."]}, "values": {"volume_Å3_per_atom": 10.99, "density_g_per_cm3": 4.79, "formation_energy_eV_per_atom": -2.068, "band_gap_eV": 0.0, "magnetic_order": "ferrimagnetic", "net_spin_moment_μB_per_formula_unit": 0.0, "largest_atomic_spin_moment_μB": 3.14}, "structure": {"origin_choice": 2, "cell": {"a": 8.506}, "sites": [["Fe", "8a", 0.125, 0.125, 0.125], ["V", "16d", 0.5, 0.5, 0.5], ["O", "32e", 0.2592, 0.2592, 0.2592]], "relaxed_in": "BLYP", "starting_structure": "a measured one from the Crystallography Open Database", "before_relaxation": {"space_group": "Fd-3m", "origin_choice": 2, "cell": {"a": 8.453}, "sites": [["Fe", "8a", 0.125, 0.125, 0.125], ["V", "16d", 0.5, 0.5, 0.5], ["O", "32e", 0.261, 0.261, 0.261]]}}, "measured": ["Measured at an unlisted temperature: a = 8.453 Å (Reuter et al., Zeitschrift für anorganische und allgemeine Chemie, 1969; COD 9012329). The relaxed volume is 1.9% larger. In the measured cell, the relaxed fractional coordinates put every atom within 0.03 Å of its measured place."], "notes_on_the_results": {"notes": ["Relaxed FeV₂O₄: space group Fd-3m, 14 atoms in the primitive cell, 10.99 Å³ per atom, 4.79 g/cm³", "Neighbours: Fe has 4 O at 1.98 Å [FeO₄ tetrahedron]. V has 6 O at 2.05 Å [VO₆ octahedron, angles 86 to 94°]. O has 1 Fe at 1.98 Å and 3 V at 2.05 Å. The shortest V–V distance is 3.01 Å, Fe–V 3.53 Å and Fe–Fe 3.68 Å.", "Formation energy: −2.068 eV per atom, from ferromagnetic bcc Fe (space group Im-3m), bcc V (space group Im-3m) and O₂ molecules.", "Magnetism: ferrimagnetic, with no net moment. Spins are parallel out to 3.01 Å, and opposed in all of the Fe–V pairs at 3.53 Å and in none of the Fe–Fe pairs at 3.68 Å. The moments within atomic spheres, whose radii are about 0.4 of each atom's shortest bond and so grow with it, are Fe 3.14, V −1.52, O 0.07 μB.", "This is the lowest state found from 20 collinear starts. On the structure relaxed from parallel spins, rougher runs with fewer k-points give the states these energies in meV per Fe or V atom, by the share of pairs that are opposed: this order (none of V–V at 3.02 Å, all of Fe–V at 3.54 Å and none of Fe–Fe at 3.70 Å), −167; half of V–V at 3.02 Å, 3/4 of Fe–V at 3.54 Å and none of Fe–Fe at 3.70 Å, −140; 2/3 of V–V at 3.02 Å, half of Fe–V at 3.54 Å and all of Fe–Fe at 3.70 Å, −123; parallel, 0. With each relaxed and with the full k-points, this state lies 173 meV per Fe or V atom below parallel spins. The list leaves out further states, from −116 up.", "Band gap (BLYP): none, so it is a metal. The density of states at the Fermi level, averaged over about 0.1 eV, is 1.12 per eV per atom. Its spin polarisation is 100%, in favour of the spin of the negative moments. It is a half-metal: the spin of the positive moments has a gap of 1.66 eV, with the Fermi level 1.47 eV above the gap's lower edge."]}, "run_times": {"this_calculation": ["BLYP single point, 29 runs: from 4 s (14 atoms, 4×4×4 k-mesh, spin-polarised, light settings) to 21 s (28 atoms, 64 k-points, spin-polarised, light settings) on 4 vCPUs, summing to 4.3 min.", "BLYP single point (28 atoms, 64 k-points, spin-polarised, light settings): 8 s on 16 vCPUs (AMD EPYC).", "BLYP relaxation, 2 runs (14 atoms, 6×6×6 k-mesh, spin-polarised, 5 steps): 13 to 15 s each on 4 vCPUs.", "BLYP relaxation (14 atoms, 6×6×6 k-mesh, spin-polarised, 8 steps): 24 s on 16 vCPUs (Intel Xeon).", "BLYP single point with band energies (14 atoms, 8×8×8 k-mesh, bands at 68 k-points, spin-polarised): 6 s on 16 vCPUs (AMD EPYC).", "BLYP single point with band energies (14 atoms, 8×8×8 k-mesh, bands at 2 k-points, spin-polarised): 8 s on 4 vCPUs (AMD EPYC).", "Together these used 30 vCPU-minutes."]}}